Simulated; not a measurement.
{"step": "TiF4* → TiF3* + F*", "covered_by": "CH3CH(CH2)CH3*, 5 in the cell, or 3.6 a nm²", "abbreviations": {"CH3CH(CH2)CH3": "isobutyl, C4H9"}, "face": "Al₃Ti(110)", "about": "Part of a network of reactions for the thermal atomic layer deposition of Al3Ti on itself. The slab was cut from the crystal at rev-vdW-DF2's lattice (a = 3.833, c = 8.610 Å), and is 8.1 Å thick, with its lowest 57% of atoms held and Al outermost. In rev-vdW-DF2 it had the lowest surface energy of 23 endings of 9 low-index faces that aren't polar, each in its smallest cell, at chemical potentials midway between those of the film's equilibria with its two neighbouring solids. In rev-vdW-DF2's tests of this slab with Cl, CO and an adatom, a finer k-mesh than the energies' moved an energy of adsorption by up to 0.03 eV (1.9%), a wider cell (where the site was the same) by 0.007 eV (0.5%), and more held layers by 0.07 eV (4.5%), where the percentages are of those energies' mean size.", "method": "Plane-wave PAW DFT in our DFT code. rev-vdW-DF2 made the structures and vibrations, from starts that learned potentials proposed, and r²SCAN+rVV10, optB88-vdW and RPBE are single points on those structures. optB88-vdW is close kin to rev-vdW-DF2, so their agreement shows little. RPBE has no dispersion, so it binds large fragments too weakly, to the slab and to each other. A star marks what is adsorbed. Energies are electronic, with no zero-point energy unless they say so. PET-MAD ran with D3 dispersion. The slab is Al66Ti18, with its lowest 48 atoms held, in a cell of 1.40 nm² by 27.5 Å, with a dipole correction. Its k-mesh is 2×2 shifted for structures and 3×3 shifted for energies, which are extrapolated from a Gaussian smearing of 0.2 eV. Each energy had a search for lower electronic states. rev-vdW-DF2's also tested for a magnet, and the other methods have spin only where it found one. In a bond or a structure the slab's atoms are marked (s) and the layer's (l), and z is from the slab's highest atom under the layer alone. Atoms count as bonded within 1.22 times the sum of their covalent radii plus 0.1 Å, and hollows of different stacking aren't told apart. Wavenumbers are with the slab held still, so by the reduced mass the stretch of a bond to one of its atoms is too low, by up to about half where that atom is much the lighter. The layer is held still too, so the stretch of a heavy atom's bond to one of its light atoms can be several times too low. The layer's copies are spectators, and whatever the equation names is added to them. Every structure has that same count, which stay whole on the slab but are arranged anew, and its energy is taken against the layer alone, as its own search arranged it, which needn't be the lowest way. What is added can squeeze the spectators into the rest of a small cell, which can cost more than on a wide face at this coverage. Only a metal atom that is added, bare or in a complex, may bond to spectators, and not if one of its ligands is their like. Any other bond to one counts as another species, and so as another step. Whether such a layer would form, or last at a process's temperature, isn't tested here. Each reactant and product is at its lowest found, in a cell of its own with the whole layer. But TiF4* was sought by landing the free molecule, so a lower form may lie behind a barrier. A path may pass through such a form, and the values still count from the given one.", "the_layer_alone_in_rev-vdW-DF2": {"copies_by_their_bonds": {"C to 1 Al": 5}}, "search": "The learned potential PET-MAD began 18 scans and 40 guesses with the bonds half made, tried tops in 64 further arrangements of the spectators, and refined the lowest. DFT tried 3 of its lowest paths, and a lower one may exist. Moves between sites, of the spectators too, are taken to be faster than the step.", "known_errors": ["Against 15 barriers of small molecules on Ru, Rh, Ir and NiAl, derived from measurements (three are those of functionals that match molecular beams, one of them RPBE), the mean absolute error was 0.41 eV (46% of the mean size) in rev-vdW-DF2, 0.50 (55%) in r²SCAN+rVV10, 0.35 (39%) in optB88-vdW and 0.16 (18%) in RPBE. On average rev-vdW-DF2 put the 7 from the gas 0.56 eV (77%) too low, the 5 splittings on the surface 0.29 eV (31%) too low and the 3 recombinations 0.28 eV (22%) too high. In rev-vdW-DF2, 29 differences between them of over 0.2 eV (0.87 on average) were 58% off, and 86% had the right sign. So rev-vdW-DF2 missed our pass mark (0.2 eV and 25%, with differences under 50% off and 85% right in sign). RPBE met it. Trends between faces are barely tested. No measured case had a halogen, a precursor or a large ligand, or was on Mo or a silicide.", "In all 26 whole reactions that were checked against tabulated enthalpies (of metal halides, carbonyls and RuO₄), all four methods put the way from the gaseous precursor to the film too far uphill, by a mean 1.6 to 1.9 eV a molecule (47% to 57% of the mean size). Their spread doesn't show this error, and how it's shared among the steps is unknown.", "That check is of clean faces. Among spectators only two values were checked, water's binding among O on Ru and CO's barrier to burning among O on Rh (with 0.44 of a layer, against the measured 0.5), and the mean absolute error was 0.18 eV (20% of the mean size) in rev-vdW-DF2, 0.33 (37%) in r²SCAN+rVV10, 0.18 (21%) in optB88-vdW and 0.27 (30%) in RPBE. These are too few for a pass.", "A lower arrangement may exist. A fragment that is no step's reactant has seldom had such a start.", "Of 161 random states and tops on covered faces, a search twice as long from another seed found one lower by over 0.1 eV for 29 (18%), by 1.12 eV at most, and only a higher one for 25. It found one for 1 of the 2 that had none.", "In 14 random cases with no spin in the narrower cells, VASP's r²SCAN+rVV10 gave the saddles' heights over their two ends within 0.008 eV of this program's on average (1.0% of their mean size), and 0.04 eV at worst."], "outcome": "The top is a saddle that was converged on DFT's forces, with a negative curvature along its mode. DFT relaxations from its two sides gave the structures before and after it. Those could stop at 0.05 eV/Å, so either may be a shelf and no true minimum.", "top_above_the_reactants_eV": {"covered": {"rev-vdW-DF2": 0.84, "r²SCAN+rVV10": 0.85, "optB88-vdW": 0.83, "RPBE": 0.98, "range": "0.15 eV, 17% of their mean size (0.02 eV without RPBE)"}, "clean": {"rev-vdW-DF2": 1.02, "r²SCAN+rVV10": 1.17, "optB88-vdW": 1.03, "RPBE": 0.93}}, "top_above_the_free_molecule_eV": {"covered": {"rev-vdW-DF2": -0.61, "r²SCAN+rVV10": -1.08, "optB88-vdW": -0.81, "RPBE": 1.18, "range": "2.26 eV, 246% of their mean size (0.47 eV without RPBE)", "signs": "differ, but only by RPBE's"}, "clean": {"rev-vdW-DF2": -1.32, "r²SCAN+rVV10": -1.52, "optB88-vdW": -1.45, "RPBE": -0.31}}, "rise_of_the_top_from_the_clean_face_eV": {"rev-vdW-DF2": 0.71, "r²SCAN+rVV10": 0.44, "optB88-vdW": 0.64, "RPBE": 1.49, "range": "1.05 eV, 128% of their mean size (0.27 eV without RPBE)", "signs": "agree"}, "entrance": "PET-MAD pressed the molecule through the layer onto the slab and lifted it off in several ways, and DFT relaxed only the highest point of the lowest one or two, with the height of its centre held and springs that keep its bonds from stretching far, which can raise it. A point whose layer then moved by over 0.8 Å is passed over, so the easiest way in may be lower. It lay 4.3 Å from the slab, and at -0.25 eV against the free molecule in rev-vdW-DF2. So no clear barrier over the gas was seen, but the potential may hide one further in. The layer moved by up to 0.3 Å in that relaxation, so a point further in may lie higher.", "rates": {"about": "By transition-state theory, at kT/h over the highest in free energy of the top and the two sides, with no tunnelling, diffusion or count of equivalent paths. Where two fragments meet, a constant is per site, and is to be multiplied by both coverages. The adsorbate's atoms vibrate harmonically on a rigid slab, with imaginary modes and those under 50 cm⁻¹ raised to that, which understates the entropy of what is loosely bound. They leave out the layer's own vibrations and the entropy of its arrangements. The products apart have no energy here, so no rise to them is counted.", "°C": [200, 300, 400], "forward": {"rev-vdW-DF2_zero_point_change_to_the_top_eV": -0.02, "rev-vdW-DF2_prefactor_over_the_top_at_300_°C_per_s": "6.9e+12", "log10_rate_constant_per_s": {"rev-vdW-DF2": [4.1, 5.7, 6.8], "r²SCAN+rVV10": [4.0, 5.5, 6.7], "optB88-vdW": [4.2, 5.8, 6.8], "RPBE": [2.6, 4.4, 5.7], "range": [1.6, 1.4, 1.1], "range_without_RPBE": [0.2, 0.3, 0.1]}}, "from_the_gas": {"about": "Of an ideal gas that is trapped at every collision, and then either leaves or takes this step, on 15 sites a nm². It assumes a free way to where the path begins, which may be a ready hole in the layer, so the real chance may be orders of magnitude lower.", "collisions_per_site_and_s_at_10_Pa": [7300.0, 6600.0, 6100.0], "log10_chance_per_collision_if_the_way_in_is_free": {"rev-vdW-DF2": [-0.1, -0.4, -0.8], "r²SCAN+rVV10": [0.0, 0.0, 0.0], "optB88-vdW": [0.0, 0.0, -0.1], "RPBE": [-18.3, -15.9, -14.2], "range": [18.3, 15.9, 14.2], "range_without_RPBE": [0.1, 0.4, 0.8]}}}, "in_rev-vdW-DF2": {"apart": {"TiF4*": "Ti to 4 Al and 1 Ti; F to 1 Al (×4)"}, "along_the_path": {"before": {"eV_against_the_top_on_the_structures_mesh": -0.7, "parting_Ti1–F5_Å": 1.98, "bonded": "Ti to 4 Al and 1 Ti; F to 1 Al (×4)"}, "top": {"eV_against_the_top_on_the_structures_mesh": 0.0, "parting_Ti1–F5_Å": 2.87, "bonded": "Ti to 4 Al and 1 Ti; F to 1 Al (×3); F to 2 Al"}, "after": {"eV_against_the_top_on_the_structures_mesh": -0.04, "parting_Ti1–F5_Å": 3.12, "bonded": "Ti to 4 Al and 1 Ti; F to 1 Al (×3); F to 2 Al"}}, "at_the_top": {"bonds_to_the_slab_Å": {"Ti1–Ti(s)": [2.61], "Ti1–Al(s)": [2.82, 2.84, 2.91, 3.07], "F2–Al(s)": [1.91], "F3–Al(s)": [1.85], "F4–Al(s)": [1.85], "F5–Al(s)": [1.77, 2.37]}, "own_bonds_Å": {"Ti1–F2": 1.94, "Ti1–F3": 1.99, "Ti1–F4": 2.0}, "bader_charge_e": -2.24, "bader_charges_e": {"Ti1": 1.21, "F2": -0.82, "F3": -0.84, "F4": -0.86, "F5": -0.93}, "work_function_eV": {"the_layer_alone": 4.36, "with_it": 4.28}, "wavenumbers_cm-1": "90 106 137 156 176 201 250 260 299 328 353 415 444 467 505", "to_the_nearest_spectators_Å": ["F4–H(l) 2.34", "F4–H(l) 2.47", "F5–H(l) 2.52"], "structure_Å": "Ti1 0.00 0.00 1.00; F2 -1.33 -1.33 1.48; F3 -1.33 1.42 1.43; F4 1.22 1.53 1.43; F5 0.57 -2.81 1.07; Ti(s) -0.01 -0.13 -1.60; Al(s) -1.38 -2.28 -0.17; Al(s) 1.42 2.07 -0.33; Al(s) 1.36 -2.35 -0.44; Al(s) -1.44 2.03 -0.32; H(l) 3.25 2.25 2.33; H(l) 0.51 3.84 1.91; H(l) 0.43 -5.13 2.05"}}, "notes": ["In RPBE the reactant lies above the free molecule at this structure, so barriers and rates from that state mean little there."], "doubts": ["Some of these results are doubtful; see the notes after them."], "notes_on_the_results": {"doubts": ["On a rigid slab the saddle has no imaginary mode, so its lowest one is left out of the rates."]}, "run_times": ["a search for a fragment's layers with the learned potential PET-MAD (214 atoms): 10,254 s on 16 vCPUs (AMD EPYC).", "anneals by molecular dynamics, and relaxations with a learned potential, and not DFT (149 atoms): 94 s on one shared H100.", "relaxations with a learned potential, and not DFT (149 atoms): 2 s on one shared H100.", "rev-vdW-DF2 relaxation of a slab in our DFT code, 5 runs (149 atoms): 114 to 359 s each on 16 vCPUs (AMD EPYC, Intel Xeon).", "rev-vdW-DF2 single point on a slab in our DFT code, with a search for lower electronic states, 3 runs (149 to 154 atoms): 36 to 513 s each on 16 vCPUs (AMD EPYC, Intel Xeon).", "a search for a fragment's poses with the learned potential PET-MAD (89 atoms): 712 s on 16 vCPUs (Intel Xeon).", "a search for a step's saddles with the learned potential PET-MAD, 2 runs (89 to 154 atoms): 366 to 2,839 s each on 16 vCPUs (AMD EPYC).", "a search for a fragment's poses among spectators with the learned potential PET-MAD (154 atoms): 1,801 s on 16 vCPUs (AMD EPYC).", "rev-vdW-DF2 search for a saddle and its ends in our DFT code, with the learned potential PET-MAD choosing the steps (154 atoms): 744 s on 16 vCPUs (AMD EPYC).", "r²SCAN+rVV10 single point on a slab in our DFT code, with a search for lower electronic states, 2 runs (149 to 154 atoms): 142 to 149 s each on 16 vCPUs (AMD EPYC).", "optB88-vdW single point on a slab in our DFT code, with a search for lower electronic states, 2 runs (149 to 154 atoms): 52 to 87 s each on 16 vCPUs (AMD EPYC, Intel Xeon).", "RPBE single point on a slab in our DFT code, with a search for lower electronic states, 2 runs (149 to 154 atoms): 43 to 54 s each on 16 vCPUs (AMD EPYC, Intel Xeon).", "rev-vdW-DF2 force constants of an adsorbate by finite differences in our DFT code (154 atoms): 369 s on 16 vCPUs (AMD EPYC)."]}